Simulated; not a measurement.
{"formula": "Zr3FeGe2", "space_group": "Pnma", "property": "relaxed structure and formation energy", "method": {"name": "r²SCAN", "program": "dft", "known_error": "On magnetic metals in our tests, it missed measured formation enthalpies by 0.08 eV per atom and volumes by 2% on average. Its competing phases and elements may have used any of our builds. Put on one zero, their energies agreed within 0.13 meV per atom in nine of ten, but about one magnetic run in fifty ended in another state."}, "notes": ["The hull is built from a list of measured and predicted phases of these elements, in the same method. Most of those were relaxed by a learned potential and then loosely by DFT, which in a few left the potential's cell as it was.", "In our tests the cohesive energies of 22 transition metals missed by 0.4 eV per atom on average, and a compound carries its elements' errors in proportion.", "The states at the Fermi level are averaged over about 0.1 eV.", "A label such as Zr1 counts that element's sites, in the structure's order.", "The formation energy is relative to ω-Zr (lower in r²SCAN than its usual form), ferromagnetic bcc Fe and diamond Ge.", "Our list of phases has no other structure of this formula, so none was compared.", "r²SCAN puts the magnetic metals Cr, Fe and Co too low in energy beside many of their compounds, so one that has been made can seem unstable, most of all where that element is among its competing phases. In our tests, the formation energies of CoSb, Co₂P, Zr₂Co, HfCo₂, FeGe, FeSi and Cr₃Si lay about 0.1 to 0.2 eV per atom above measured ones, but those of Pt's alloys with Cr or Fe (CrPt₃, FePt, FePt₃ and Fe₃Pt) lay about as far below.", "r²SCAN can give a metal moments that are too large, or that the real one lacks, and can choose the wrong order."], "structure": {"cell": {"a": 10.821, "b": 3.963, "c": 10.397}, "sites": [["Zr", "4c", 0.048, 0.25, 0.1268], ["Zr", "4c", 0.2175, 0.25, 0.8048], ["Zr", "4c", 0.3726, 0.25, 0.0679], ["Fe", "4c", 0.1328, 0.25, 0.3668], ["Ge", "4c", 0.3119, 0.25, 0.5106], ["Ge", "4c", 0.4852, 0.25, 0.816]], "relaxed_in": "r²SCAN", "before_relaxation": {"source": "a guess, made by putting other elements into a known structure and scaling its cell", "space_group": "Pnma", "cell": {"a": 10.843, "b": 3.932, "c": 10.48}, "sites": [["Zr", "4c", 0.045, 0.25, 0.1217], ["Zr", "4c", 0.2086, 0.25, 0.8095], ["Zr", "4c", 0.3777, 0.25, 0.0671], ["Fe", "4c", 0.1382, 0.25, 0.3617], ["Ge", "4c", 0.3085, 0.25, 0.5112], ["Ge", "4c", 0.4797, 0.25, 0.8142]]}}, "values": {"formation_energy_eV_per_atom": -0.642, "energy_above_hull_meV_per_atom": 104, "cohesive_energy_eV_per_atom": 5.56, "band_gap_eV": 0.0, "states_at_fermi_level_per_eV_per_atom": 0.45, "unenhanced_sommerfeld_coefficient_mJ_per_K2_per_mol_of_atoms": 1.07, "density_g_per_cm3": 7.07, "volume_Å3_per_atom": 18.58, "magnetic_order": "antiferromagnetic", "kind_of_order_is_decided_in_this_method": true, "net_moment_μB_per_formula_unit": 0.0, "dimensions_of_bonding": 3, "is_polar": false, "nearest_neighbours_Å": {"Fe–Ge": 2.42, "Zr–Fe": 2.64, "Zr–Ge": 2.77}, "neighbours": {"Zr1": "1 Fe at 2.66 Å, 5 Ge (2 at 2.77, 2 at 2.81 and 1 at 2.93 Å) and 9 Zr at 3.46 to 3.82 Å", "Zr2": "2 Fe at 2.64 Å, 5 Ge at 2.81 to 3.22 Å and 8 Zr at 3.21 to 3.82 Å", "Zr3": "5 Ge (2 at 2.78, 2 at 2.87 and 1 at 2.89 Å), 3 Fe (2 at 2.88 and 1 at 2.90 Å) and 7 Zr at 3.21 to 3.70 Å", "Fe": "3 Ge (2 at 2.42 and 1 at 2.45 Å) and 6 Zr at 2.64 to 2.90 Å", "Ge1": "1 Fe at 2.45 Å and 8 Zr at 2.77 to 3.22 Å", "Ge2": "2 Fe at 2.42 Å (110° apart) and 7 Zr at 2.78 to 2.90 Å"}, "shortest_distances_of_other_pairs_Å": {"Ge–Ge": 3.69, "Fe–Fe": 3.96}, "lowest_mixture_of_other_formulas": [{"formula": "Zr3Ge2", "space_group": "P4/mbm", "share_of_atoms": 0.5, "formation_energy_eV_per_atom": -0.894, "structure_is_by_analogy": true}, {"formula": "Zr5Ge4", "space_group": "P4_12_12", "share_of_atoms": 0.3, "formation_energy_eV_per_atom": -0.921, "structure_is_from": "the Materials Project"}, {"formula": "ZrFe5", "space_group": "F-43m", "share_of_atoms": 0.2, "formation_energy_eV_per_atom": -0.113, "structure_is_by_analogy": true}], "energy_above_that_mixture_meV_per_atom": 104}, "notes_on_the_results": {"notes": ["DFT reaches this structure both by itself and after a learned potential has taken the relaxation's first steps. No distortion of lower symmetry was looked for, except any that an order of spins or orbitals brings, so the crystal may be unstable against one."]}, "run_times": {"relaxation_and_ground_state": ["The learned potential PET-OMat, first guess at the structure, which DFT may not use (24 atoms): 12 s on 4 vCPUs (AMD EPYC).", "r²SCAN single point, 3 runs (24 atoms): from 54 s (24 k-points, spin-polarised) to 68 s (84 k-points, light settings) on 4 vCPUs (Intel Xeon), summing to 2.9 min.", "r²SCAN single point, 19 runs (spin-polarised): from 13 s (24 atoms, 84 k-points, light settings) to 2.8 min (24 atoms, 216 k-points) on 16 vCPUs, summing to 22 min.", "r²SCAN relaxation, 4 runs (24 atoms): from 31 s (90 k-points, 7 steps) to 2.5 min (90 k-points, spin-polarised, 6 steps) on 16 vCPUs (Intel Xeon), summing to 5.4 min.", "r²SCAN single point, 2 runs (24 atoms, spin-polarised, light settings): 1.7 min (108 k-points) and 2.4 min (84 k-points) on 16 vCPUs (Intel Xeon).", "r²SCAN single point with band energies (24 atoms, 216 k-points, bands at 117 k-points, spin-polarised): 1.7 min on 16 vCPUs (AMD EPYC).", "Together these used 9.0 vCPU-hours."]}}